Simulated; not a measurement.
{"material": "Hf0.5Zr0.5O2 with Sm on 6.25% of the cation sites and compensating vacancies on 1.56% of the O sites, stress-free", "wanted": "its permittivity, stiffness and piezoelectric constants", "series": ["Hf0.5Zr0.5O2 with 2 X on cation sites and 1 anion vacancy, in a cell of 32 formula units, stress-free: the element X changes", "Fluorite oxides with 2 Sm on cation sites and 1 anion vacancy, in a cell of 32 formula units, stress-free: the host changes", "Hf0.5Zr0.5O2 with 2n Sm on cation sites and n anion vacancies, in a cell of 32 formula units, stress-free: the number n changes"], "method": "Plane-wave PAW DFT in our DFT code, at 0 K, in a neutral periodic cell of 32 formula units, Hf15Zr15Sm2O63, with a smooth cutoff centred at 570 eV (510 in HSE06). Structures were searched with the learned potential PET-MAD, and relaxed on the forces of r²SCAN+rVV10. The cations are in one fixed quasi-random arrangement. Vacancies and guest anions are on the lowest sites that a search of each stress-free phase found. The search for the tetragonal phase leans against forms in which Hf and Zr lose their eighth bond, so such a form can lie lower. The cell's edges are relaxed and its angles held, but for the monoclinic one. The 4f shell of Sm is held in the core. Values in r²SCAN, PBEsol, LDA and HSE06 are each relaxed again in that functional, on its own lattice. Gaps are between the last filled and the first empty level on four k-points that include Γ, after a search for lower electronic states. Optical permittivities and Born charges are by perturbation theory, on k-points that our DFT code refines. The ions' harmonic response, the stiffness and the Berry phases are by finite differences on the k-point (¼, ¼, ¼), and in HSE06 on those four points.", "definitions": "Permittivities are relative and at fixed strain, stiffnesses are at fixed field, and piezoelectric constants are the proper ones. All are those of one domain, with no part from moving walls, hopping defects or a change of phase. Axes 1, 2 and 3 are x, y and z, which lie along or near each cell's a, b and c. In the polar phase a is the long axis, and c points along the polarisation as counted from the fluorite structure. The tetragonal phase has a cell like the fluorite's, and its fourfold axis is that of its largest shift, which is usually a. d33f is along c, with the plane across it clamped. A mean is a third of the trace. The effective polar frequency is that at which one vibration with all the Born charges' strength would give the ions' part of the permittivity. The shifts are means along axis 3, for a field or a strain along it, and linearity is tested only there. Coordinations are Hoppe's effective ones.", "known_errors": ["Mean errors of r²SCAN+rVV10 against measurements at room temperature, with marks that were set beforehand: monoclinic and polar fluorites' static permittivity, 17% on 4 values (mark 25%); bulk yttria-stabilised zirconia's static permittivity, 21% on 4 values (mark 20%) and 44% on 1 change with doping, which misses; doped tetragonal and cubic films' static permittivity, 41% on 6 values (mark 25%), which misses; yttria-stabilised zirconia's optical permittivity, 9% on 1 value (mark 10%).", "For HfO2 and its alloys alone, the sizes were off by these amounts: static permittivity −31 to +145% (8 values).", "For ZrO2 and its alloys alone, the sizes were off by these amounts: static permittivity −11 to +27% (6 values); optical permittivity +9% (1 value).", "Laboratories differ by up to about half on these permittivities. Stiffnesses, piezoelectric constants, strained films and uncompensated vacancies weren't checked against measurements.", "Against denser k-meshes, in one or two doped cells, the semilocal permittivities, stiffnesses and e33 moved by 0.2% at most, and the shears' e by under 2%, but the one k-point splits tetragonal HfO2's two equal principal values by up to 6%.", "In 16 polar cells VASP, along our DFT code's patterns of shifts, differed on average by 2.9% in the ions' part of ε33, 3.7% in e33 and 0.6% in C33.", "In 3 doped hafnias, the standard deviation between two or three quasi-random arrangements was 0 to 2% in the monoclinic phase's mean static permittivity, 1 to 5% in the polar one's, 18 to 39% in the tetragonal one's and 7 to 43% in e33.", "In 5 doped zirconias, the standard deviation between two or three quasi-random arrangements was 0 to 1% in the monoclinic phase's mean static permittivity, 1 to 10% in the polar one's, 2 to 7% in the tetragonal one's and 3 to 32% in e33."], "doubts": ["Some of these results are doubtful; see the notes after them."], "phases": {"polar orthorhombic (Pca2₁)": {"mean_static_permittivity": {"r²SCAN+rVV10": 23.3, "r²SCAN": 24.0, "PBEsol": 24.6, "LDA": 23.2, "HSE06": 23.1}, "static_permittivity_11_22_33": {"r²SCAN+rVV10": [20.2, 24.4, 25.2], "r²SCAN": [20.7, 25.4, 26.0], "PBEsol": [21.3, 26.3, 26.0], "LDA": [20.2, 24.7, 24.6], "HSE06": [20.0, 24.4, 25.1]}, "mean_optical_permittivity": {"r²SCAN+rVV10": 4.85, "r²SCAN": 4.82, "PBEsol": 5.27, "LDA": 5.27, "HSE06": 4.5}, "e33_C_per_m2": {"r²SCAN+rVV10": -1.57, "r²SCAN": -1.39, "PBEsol": -1.46, "LDA": -1.67, "HSE06": -1.32}, "e31_C_per_m2": {"r²SCAN+rVV10": -1.44, "r²SCAN": -1.68, "PBEsol": -1.34, "LDA": -1.02, "HSE06": -1.73}, "e32_C_per_m2": {"r²SCAN+rVV10": -1.7, "r²SCAN": -1.66, "PBEsol": -1.58, "LDA": -1.55, "HSE06": -1.57}, "e15_C_per_m2": {"r²SCAN+rVV10": -0.22, "r²SCAN": -0.28, "PBEsol": -0.21, "LDA": -0.13, "HSE06": -0.3}, "e24_C_per_m2": {"r²SCAN+rVV10": 0.65, "r²SCAN": 0.64, "PBEsol": 0.69, "LDA": 0.72, "HSE06": 0.55}, "d33_pm_per_V": {"r²SCAN+rVV10": -2.8, "r²SCAN": -2.0, "PBEsol": -2.6, "LDA": -3.5, "HSE06": -1.8}, "d31_pm_per_V": {"r²SCAN+rVV10": -1.9, "r²SCAN": -3.2, "PBEsol": -1.8, "LDA": -0.3, "HSE06": -3.7}, "d32_pm_per_V": {"r²SCAN+rVV10": -2.9, "r²SCAN": -2.6, "PBEsol": -2.8, "LDA": -2.8, "HSE06": -2.2}, "d15_pm_per_V": {"r²SCAN+rVV10": -2.7, "r²SCAN": -3.7, "PBEsol": -2.8, "LDA": -1.5, "HSE06": -4.1}, "d24_pm_per_V": {"r²SCAN+rVV10": 7.5, "r²SCAN": 7.5, "PBEsol": 8.6, "LDA": 8.5, "HSE06": 6.4}, "d33f_pm_per_V": {"r²SCAN+rVV10": -4.37, "r²SCAN": -3.8, "PBEsol": -4.15, "LDA": -4.62, "HSE06": -3.48}, "C11_C22_C33_GPa": {"r²SCAN+rVV10": [368, 376, 369], "r²SCAN": [346, 376, 373], "PBEsol": [354, 364, 358], "LDA": [390, 381, 368], "HSE06": [341, 387, 385]}, "C23_C13_C12_GPa": {"r²SCAN+rVV10": [123, 113, 145], "r²SCAN": [123, 106, 135], "PBEsol": [122, 114, 143], "LDA": [130, 130, 162], "HSE06": [126, 102, 133]}, "C44_C55_C66_GPa": {"r²SCAN+rVV10": [87, 82, 116], "r²SCAN": [85, 76, 111], "PBEsol": [81, 76, 110], "LDA": [85, 84, 119], "HSE06": [88, 74, 111]}, "Hill_bulk_and_shear_moduli_GPa": {"r²SCAN+rVV10": [208, 104], "r²SCAN": [202, 101], "PBEsol": [204, 98], "LDA": [220, 104], "HSE06": [203, 102]}, "gap_eV": {"r²SCAN+rVV10": 3.79, "r²SCAN": 3.85, "PBEsol": 3.37, "LDA": 3.33, "HSE06": 4.94}, "lattice_constants_A": {"r²SCAN+rVV10": [5.273, 5.06, 5.097], "r²SCAN": [5.288, 5.073, 5.113], "PBEsol": [5.263, 5.055, 5.09], "LDA": [5.216, 5.017, 5.048], "HSE06": [5.279, 5.068, 5.107]}, "what_explains_them_in_r²SCAN+rVV10": {"volume_per_cation_site_A3": 34.0, "density_g_per_cm3": 8.172, "by_element": {"Sm": {"coordination": 6.4, "bond_A": 2.32, "bader_charge_e": 2.19, "mean_born_charge_e": 4.1, "shift_against_O_pm_per_MV_per_cm": 1.12, "shift_against_O_pm_per_percent_of_strain": -2.2}, "Hf": {"coordination": 6.7, "bond_A": 2.132, "bader_charge_e": 2.73, "mean_born_charge_e": 5.22, "shift_against_O_pm_per_MV_per_cm": 0.83, "shift_against_O_pm_per_percent_of_strain": -1.12}, "Zr": {"coordination": 6.6, "bond_A": 2.141, "bader_charge_e": 2.68, "mean_born_charge_e": 5.29, "shift_against_O_pm_per_MV_per_cm": 0.86, "shift_against_O_pm_per_percent_of_strain": -1.09}, "O": {"coordination": 3.4, "bond_A": 2.141, "bader_charge_e": -1.36, "mean_born_charge_e": -2.63}}, "largest_shear_stress_that_the_held_shape_leaves_GPa": 0.6, "anions'_mean_polar_shift_A": 0.275, "vacancies'_and_guest_anions'_sites": [{"what": "anion vacancy", "bonded_sites": ["Hf", "Sm", "Zr"], "nearest_dopant_A": 2.0}], "effective_polar_frequency_per_cm": 300, "ions'_part_of_the_permittivity_33": {"linear": 20.4, "between fields of ±1 MV/cm": 20.5}, "with_the_ions_clamped": {"e33_C_per_m2": 0.6, "C33_GPa": 426}, "ions'_part_of_e33_C_per_m2": {"linear": -2.17, "between strains of ±0.5%": -2.17}}}, "tetragonal (P4₂/nmc)": {"mean_static_permittivity": {"r²SCAN+rVV10": 36.8, "r²SCAN": 38.2, "PBEsol": 38.6, "LDA": 43.1, "HSE06": 35.4}, "static_permittivity's_principal_values": {"r²SCAN+rVV10": [22.0, 40.0, 48.5], "r²SCAN": [21.8, 42.9, 50.1], "PBEsol": [23.7, 41.9, 50.3], "LDA": [26.2, 48.2, 54.9], "HSE06": [21.6, 39.8, 44.9]}, "mean_optical_permittivity": {"r²SCAN+rVV10": 4.87, "r²SCAN": 4.84, "PBEsol": 5.3, "LDA": 5.35, "HSE06": 4.53}, "Hill_bulk_and_shear_moduli_GPa": {"r²SCAN+rVV10": [193, 67]}, "gap_eV": {"r²SCAN+rVV10": 4.51, "r²SCAN": 4.51, "PBEsol": 3.99, "LDA": 4.04, "HSE06": 5.69}, "lattice_constants_A": {"r²SCAN+rVV10": [5.106, 5.106, 5.18], "r²SCAN": [5.116, 5.12, 5.204], "PBEsol": [5.098, 5.1, 5.165], "LDA": [5.062, 5.044, 5.092], "HSE06": [5.107, 5.112, 5.19]}, "share_of_Hf_and_Zr_with_eight_bonds_of_those_that_vacancies_allow": {"r²SCAN+rVV10": 0.57, "r²SCAN": 0.5, "PBEsol": 0.53, "LDA": 0.99, "HSE06": 0.5}, "what_explains_them_in_r²SCAN+rVV10": {"volume_per_cation_site_A3": 33.77, "density_g_per_cm3": 8.228, "by_element": {"Sm": {"coordination": 7.8, "bond_A": 2.373, "bader_charge_e": 2.22, "mean_born_charge_e": 4.08, "shift_against_O_pm_per_MV_per_cm": 0.66}, "Hf": {"coordination": 6.5, "bond_A": 2.126, "bader_charge_e": 2.73, "mean_born_charge_e": 5.24, "shift_against_O_pm_per_MV_per_cm": 0.62}, "Zr": {"coordination": 6.8, "bond_A": 2.158, "bader_charge_e": 2.7, "mean_born_charge_e": 5.38, "shift_against_O_pm_per_MV_per_cm": 0.74}, "O": {"coordination": 3.4, "bond_A": 2.152, "bader_charge_e": -1.36, "mean_born_charge_e": -2.66}}, "largest_shear_stress_that_the_held_shape_leaves_GPa": 1.1, "anions'_mean_tetragonal_shift_along_a_b_c_A": [0.07, 0.01, 0.24], "vacancies'_and_guest_anions'_sites": [{"what": "anion vacancy", "bonded_sites": ["Hf", "Hf", "Hf", "Zr"], "nearest_dopant_A": 4.3}], "effective_polar_frequency_per_cm": 229, "ions'_part_of_the_permittivity_33": {"linear": 17.5, "between fields of ±1 MV/cm": 17.5}}}, "monoclinic (P2₁/c)": {"mean_static_permittivity": {"r²SCAN+rVV10": 18.4, "r²SCAN": 18.8, "PBEsol": 19.3, "LDA": 18.3, "HSE06": 18.1}, "static_permittivity's_principal_values": {"r²SCAN+rVV10": [15.5, 19.0, 20.6], "r²SCAN": [16.0, 19.4, 21.1], "PBEsol": [16.3, 19.8, 21.7], "LDA": [15.4, 18.8, 20.6], "HSE06": [15.7, 18.6, 20.1]}, "mean_optical_permittivity": {"r²SCAN+rVV10": 4.66, "r²SCAN": 4.63, "PBEsol": 5.04, "LDA": 5.06, "HSE06": 4.33}, "Hill_bulk_and_shear_moduli_GPa": {"r²SCAN+rVV10": [190, 89]}, "gap_eV": {"r²SCAN+rVV10": 4.24, "r²SCAN": 4.28, "PBEsol": 3.75, "LDA": 3.73, "HSE06": 5.42}, "lattice_constants_A": {"r²SCAN+rVV10": [5.321, 5.159, 5.214], "r²SCAN": [5.35, 5.178, 5.215], "PBEsol": [5.32, 5.157, 5.205], "LDA": [5.267, 5.112, 5.171], "HSE06": [5.345, 5.18, 5.201]}, "what_explains_them_in_r²SCAN+rVV10": {"angles_deg": [90.0, 90.0, 99.1], "volume_per_cation_site_A3": 35.34, "density_g_per_cm3": 7.863, "by_element": {"Sm": {"coordination": 6.8, "bond_A": 2.314, "bader_charge_e": 2.2, "mean_born_charge_e": 4.01, "shift_against_O_pm_per_MV_per_cm": 0.54}, "Hf": {"coordination": 6.6, "bond_A": 2.124, "bader_charge_e": 2.72, "mean_born_charge_e": 5.14, "shift_against_O_pm_per_MV_per_cm": 0.55}, "Zr": {"coordination": 6.6, "bond_A": 2.139, "bader_charge_e": 2.68, "mean_born_charge_e": 5.23, "shift_against_O_pm_per_MV_per_cm": 0.55}, "O": {"coordination": 3.4, "bond_A": 2.139, "bader_charge_e": -1.35, "mean_born_charge_e": -2.6}}, "largest_shear_stress_that_the_held_shape_leaves_GPa": 0.4, "vacancies'_and_guest_anions'_sites": [{"what": "anion vacancy", "bonded_sites": ["Hf", "Hf", "Zr"], "nearest_dopant_A": 3.6}], "effective_polar_frequency_per_cm": 341, "ions'_part_of_the_permittivity_33": {"linear": 14.3, "between fields of ±1 MV/cm": 14.3}}}}, "changes": {"from": "Hf0.5Zr0.5O2, stress-free", "the polar phase's mean static permittivity": {"r²SCAN+rVV10": 0.4, "r²SCAN": 0.4, "PBEsol": 0.4, "LDA": 0.5, "HSE06": 0.4, "methods_agree_on_the_sign": "yes"}, "the polar phase's e33, in C/m²": {"r²SCAN+rVV10": -0.05, "r²SCAN": -0.02, "PBEsol": -0.02, "LDA": -0.06, "HSE06": 0.03, "methods_agree_on_the_sign": "no"}, "the polar phase's d33 with its plane clamped, in pm/V": {"r²SCAN+rVV10": -0.49, "r²SCAN": -0.32, "PBEsol": -0.33, "LDA": -0.46, "HSE06": -0.16, "methods_agree_on_the_sign": "yes"}, "the tetragonal phase's mean static permittivity": {"r²SCAN+rVV10": -23.4, "r²SCAN": -39.1, "PBEsol": -24.8, "LDA": -3.1, "HSE06": -27.5, "methods_agree_on_the_sign": "yes"}, "the monoclinic phase's mean static permittivity": {"r²SCAN+rVV10": -0.1, "r²SCAN": 0.0, "PBEsol": -0.1, "LDA": -0.2, "HSE06": 0.0, "methods_agree_on_the_sign": "too close to tell"}}, "r²SCAN+rVV10_structure_of_the_polar_phase": {"cell_A": [[10.545, 0.0, 0.0], [0.0, 10.12, 0.0], [0.0, 0.0, 10.195]], "fractional_positions": {"Sm": "0.9905 0.9966 0.9963; 0.7597 0.4957 0.7463", "Hf": "0.9846 0.9902 0.5008; 0.0196 0.7579 0.2494; 0.9843 0.4901 0.4968; 0.0141 0.2593 0.7490; 0.7359 0.7600 0.4957; 0.7341 0.2559 0.4988; 0.4981 0.7630 0.7405; 0.5146 0.7583 0.2482; 0.4858 0.4895 0.0043; 0.4867 0.4876 0.5040; 0.5151 0.2544 0.7515; 0.2668 0.9910 0.2485; 0.2364 0.7556 0.9994; 0.2333 0.7580 0.4969; 0.2337 0.2622 0.0042", "Zr": "0.0186 0.7540 0.7466; 0.9870 0.4899 0.0001; 0.0175 0.2608 0.2522; 0.7644 0.9869 0.7448; 0.7674 0.9945 0.2557; 0.7394 0.7673 0.0181; 0.7660 0.4913 0.2505; 0.7341 0.2580 0.0021; 0.4840 0.9919 0.9977; 0.4835 0.9933 0.4974; 0.5153 0.2587 0.2509; 0.2596 0.9922 0.7503; 0.2676 0.4872 0.7500; 0.2686 0.4924 0.2530; 0.2339 0.2563 0.5002", "O": "0.8554 0.8427 0.8690; 0.8838 0.8510 0.6222; 0.8695 0.8549 0.3770; 0.8786 0.8488 0.1339; 0.9427 0.5899 0.8200; 0.8252 0.5942 0.5510; 0.9381 0.5870 0.3105; 0.8108 0.5856 0.0532; 0.8730 0.3423 0.8780; 0.8842 0.3527 0.6211; 0.8651 0.3560 0.3759; 0.8841 0.3603 0.1279; 0.9283 0.0864 0.7949; 0.8118 0.0825 0.5593; 0.9361 0.0903 0.3215; 0.8086 0.0949 0.0808; 0.6134 0.8586 0.8736; 0.6284 0.8874 0.6241; 0.6146 0.8905 0.3756; 0.6315 0.9000 0.1279; 0.5855 0.6441 0.5952; 0.6858 0.6636 0.3170; 0.5714 0.6567 0.0734; 0.6101 0.3846 0.8798; 0.6267 0.3792 0.6200; 0.6182 0.3963 0.3754; 0.6330 0.3937 0.1268; 0.6763 0.1463 0.8273; 0.5676 0.1522 0.5745; 0.6805 0.1602 0.3240; 0.5612 0.1600 0.0717; 0.3628 0.8552 0.8714; 0.3788 0.8563 0.6188; 0.3646 0.8545 0.3706; 0.3877 0.8553 0.1211; 0.4538 0.5902 0.8258; 0.3281 0.5961 0.5760; 0.4378 0.5931 0.3281; 0.3224 0.5918 0.0733; 0.3663 0.3554 0.8756; 0.3846 0.3538 0.6260; 0.3693 0.3576 0.3779; 0.3830 0.3554 0.1264; 0.4310 0.0858 0.8176; 0.3158 0.0904 0.5711; 0.4332 0.0897 0.3199; 0.3157 0.0883 0.0686; 0.1224 0.8806 0.8664; 0.1334 0.8931 0.6195; 0.1164 0.8944 0.3743; 0.1435 0.8851 0.1293; 0.1929 0.6528 0.8217; 0.0740 0.6547 0.5681; 0.1851 0.6592 0.3218; 0.0666 0.6617 0.0681; 0.1190 0.3910 0.8761; 0.1342 0.3931 0.6266; 0.1186 0.3948 0.3765; 0.1375 0.4035 0.1268; 0.1756 0.1536 0.8299; 0.0667 0.1590 0.5693; 0.1864 0.1589 0.3212; 0.0725 0.1766 0.0792"}}, "notes_on_the_results": {"doubts": ["In r²SCAN+rVV10, r²SCAN, PBEsol and HSE06 the tetragonal cell has distorted with the cell's own period, and only 50 to 57% of the Hf and Zr that could have eight bonds keep them. That can halve its permittivity. The other methods are in a less distorted form."]}, "run_times": ["one phase's search with PET-MAD, and its r²SCAN+rVV10 relaxations in our DFT code, 6 runs (95 atoms): 582 to 2,609 s each on 8 vCPUs (AMD EPYC).", "r²SCAN+rVV10 relaxations and responses to fields and strains, for 3 phases, in our DFT code (95 atoms): 3,885 s on 16 vCPUs (AMD EPYC).", "the phases relaxed again in r²SCAN, in our DFT code, with steps from PET-MAD (95 atoms): 306 s on 8 vCPUs (AMD EPYC).", "r²SCAN relaxations and responses to fields and strains, for 3 phases, in our DFT code (95 atoms): 3,037 s on 16 vCPUs (AMD EPYC).", "the phases relaxed again in PBEsol, in our DFT code, with steps from PET-MAD (95 atoms): 180 s on 8 vCPUs (AMD EPYC).", "PBEsol relaxations and responses to fields and strains, for 3 phases, in our DFT code (95 atoms): 1,699 s on 16 vCPUs (Intel Xeon).", "the phases relaxed again in LDA, in our DFT code, with steps from PET-MAD (95 atoms): 200 s on 8 vCPUs (AMD EPYC).", "LDA relaxations and responses to fields and strains, for 3 phases, in our DFT code (95 atoms): 1,434 s on 16 vCPUs (AMD EPYC).", "HSE06 relaxations and responses to fields and strains, for 3 phases, in our DFT code (95 atoms): 470 s on one H200."]}